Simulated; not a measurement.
{"formula": "AgAuSe4", "space_group": "P2/c", "property": "orbital make-up of the electronic states", "method": {"name": "r²SCAN, with Löwdin's projections of the states", "program": "our DFT code", "known_error": "In our tests on 61 crystals, our DFT code and VASP agreed within 0.05 eV on a centre and 1 point on a share nine times in ten, but another choice of orbitals often changes a share by 10 to 60% of itself, and typically moves a centre by 0.1 eV, or by 0.3 for an early metal's d and 0.7 for a metal's p."}, "notes": ["Our DFT code projects the states on free atoms' orbitals, made orthogonal by Löwdin's method, and our own script averages over energy, so counts and shares are approximate.", "A shell's centre is the mean energy of the middle 80% of its filled states, over all its element's atoms, and its marks are the means around their 10% and 90% points. Its count includes its share of the bonds, so a formally empty shell has one too.", "Energies are from the valence-band top, and states are counted down to −12 eV, or −17 for Se 4p. A shell may have gaps between its marks, so its centre is a mean and needn't be a level. Weight in a distant band can pull a mark far out, and the centre too.", "The shares of the highest filled and the lowest empty state are means over any states that are degenerate with them. Those within 0.3 eV can differ, since a flatter band nearby can outweigh that state.", "The rest of the states lies in shells that aren't named, such as most elements' outer s, or in no orbital, as between the atoms. Most metals' empty p shells aren't projected on, so their neighbours' counts and shares take in part of that weight.", "These states are calculated without spin–orbit coupling, which would split Au 5d and Se 4p.", "The remaining notes are on the crystal's structure and ground state.", "r²SCAN puts Cu's and Ag's filled d levels too high, so such a compound's gap is typically 0.6 to 1.1 eV too narrow, and can close."], "structure": {"cell": {"a": 8.391, "b": 4.38, "c": 9.257, "beta": 122.29}, "sites": [["Ag", "2e", 0, 0.0057, 0.25], ["Au", "2b", 0.5, 0.5, 0], ["Se", "4g", 0.2126, 0.4435, 0.2058], ["Se", "4g", 0.3013, 0.1362, 0.0477]], "relaxed_in": "r²SCAN", "starting_structure": "a calculated one from the Open Quantum Materials Database"}, "values": {"filled_shells": {"Ag 4d": {"electrons_per_atom": 9.8, "centre_eV": -3.85, "lower_mark_eV": -4.9, "upper_mark_eV": -2.4}, "Au 5d": {"electrons_per_atom": 9.3, "centre_eV": -4.93, "lower_mark_eV": -6.4, "upper_mark_eV": -3.2}, "Se 4p": {"electrons_per_atom": 4.3, "centre_eV": -3.52, "lower_mark_eV": -6.7, "upper_mark_eV": -0.9}}, "shares_within_0.3_eV_of_the_valence_band_top_percent": {"Se 4p": 82, "Ag 4d": 11, "Au 5d": 3, "the rest": 5}, "shares_within_0.3_eV_of_the_conduction_band_bottom_percent": {"Se 4p": 69, "Au 5d": 18, "Ag 4d": 3, "the rest": 10}, "shares_of_the_highest_filled_state_percent": {"Se 4p": 83, "Ag 4d": 11, "Au 5d": 2, "the rest": 4}, "shares_of_the_lowest_empty_state_percent": {"Se 4p": 62, "Au 5d": 20, "Ag 4d": 5, "the rest": 13}}, "ground_state": {"method": "r²SCAN", "program": "our DFT code", "energy_above_hull_meV_per_atom": 5, "magnetic_order": "none"}, "notes_on_the_results": {"notes": ["The remaining notes are on the crystal's structure and ground state.", "The crystal lies 5 meV per atom above another structure of this formula, one built by analogy with a form of CuAuSe₄, in space group P2_1/m."]}, "run_times": {"this_property": ["Our DFT code, r²SCAN single point with density of states (12 atoms, 112 k-points, 728-point k-mesh for the density of states): 31 s on 16 vCPUs (AMD EPYC)."]}}